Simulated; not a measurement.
{"formula": "W3Rh3Pt2", "space_group": "Pmmm", "property": "electric field gradients and quadrupole couplings", "method": {"name": "r²SCAN", "program": "dft", "known_error": "These runs use's own PAW data, which differ from the ground state's."}, "notes": ["The gradients are for atoms at rest. Vzz is the tensor's principal value of largest size. A site's number counts its element's sites in the structure's order.", "Spin–orbit coupling is left out, which can move the gradients at and beside W and Pt. In our tests it moved some heavy elements' by next to nothing, and Bi's in Bi₂Se₃ by over half."], "caution": "Some of these results are doubtful; see the notes after them.", "structure": {"cell": {"a": 3.869, "b": 3.991, "c": 7.621}, "sites": [["W", "1a", 0, 0, 0], ["W", "2s", 0.5, 0, 0.2492], ["Rh", "1c", 0, 0, 0.5], ["Rh", "1f", 0.5, 0.5, 0], ["Rh", "1h", 0.5, 0.5, 0.5], ["Pt", "2r", 0, 0.5, 0.2493]], "relaxed_in": "r²SCAN", "starting_structure": "a calculated one from the Alexandria database"}, "values": {"sites": {"W1": {"Vzz_1e21_V_per_m2": -1.06, "asymmetry": 0.05}, "W2": {"Vzz_1e21_V_per_m2": -2.73, "asymmetry": 0.7}, "Rh1": {"Vzz_1e21_V_per_m2": -2.79, "asymmetry": 0.63}, "Rh2": {"Vzz_1e21_V_per_m2": -2.79, "asymmetry": 0.26}, "Rh3": {"Vzz_1e21_V_per_m2": 1.52, "asymmetry": 0.92}, "Pt": {"Vzz_1e21_V_per_m2": -1.89, "asymmetry": 0.08, "Vzz_axis": "along b"}}}, "ground_state": {"method": "r²SCAN", "program": "dft", "energy_above_hull_meV_per_atom": 74, "magnetic_order": "none"}, "notes_on_the_results": {"notes": ["At Pt, a coarser mesh of k-points changes the gradient by 8%.", "By Löwdin's projections in the DFT code, Pt's d orbitals hold 8.79 electrons, and dxy + dx²−y² − (dxz + dyz)/2 − dz² is +0.04, with z along the axis of Vzz. These counts move charge from anions to cations, so they compare only between sites with like neighbours, and to about 0.03 electron. A positive imbalance makes Vzz more positive, but uneven p orbitals, which aren't counted, often outweigh it.", "The gradient at Pt is what is left of large parts that cancel.", "At W1, W2, Rh1, Rh2 and Rh3, a coarser mesh of k-points may change the gradient by up to a quarter, or by 0.04 × 10²¹ V/m² where it is small.", "We haven't compared a gradient at W1, W2 and Pt with measurement, so the known error doesn't cover it.", "Where the asymmetry is near 1, Vzz's sign and axis say little."]}, "run_times": {"this_property": ["r²SCAN single point with electric field gradients (8 atoms, 3,328 k-points): 92 s on 4 vCPUs (Intel Xeon).", "r²SCAN single point with electric field gradients on a coarser k-mesh as a check (8 atoms, 1,568 k-points): 32 s on 4 vCPUs (Intel Xeon).", "r²SCAN single point (8 atoms, 800 k-points): 37 s on 4 vCPUs (AMD EPYC).", "Together these used 11 vCPU-minutes."]}}